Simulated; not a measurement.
{"formula": "Mn2RuSi", "space_group": "F-43m", "property": "pair of antisites", "of": {"defect": "Mn and Ru on each other's sites", "charge": 0}, "method": {"name": "r²SCAN supercell, relaxed in a fixed cell", "program": "dft", "known_error": "It wasn't checked against measurement; in our tests larger cells changed it by up to 0.52 eV, and may change it by more where the two atoms aren't neighbours or leave their sites."}, "notes": ["Two nearby atoms of unlike elements, from among Mn, Ru and Si, were exchanged in an antiferromagnetic supercell of 56 atoms that repeats every 9.3 Å, and all atoms were relaxed in the fixed cell.", "An element's sites are numbered in the order in which the structure lists them.", "The remaining notes are on the crystal's structure and ground state.", "r²SCAN can give a metal moments that are too large, or that the real one lacks, and can choose the wrong order.", "r²SCAN's large moments on Mn made several metals' volumes over 5% too large in our tests."], "caution": "The crystal's structure or ground state is in some doubt; see the notes after the results.", "structure": {"cell": {"a": 5.879}, "sites": [["Mn", "4a", 0, 0, 0], ["Mn", "4c", 0.25, 0.25, 0.25], ["Ru", "4b", 0.5, 0.5, 0.5], ["Si", "4d", 0.75, 0.75, 0.75]], "relaxed_in": "r²SCAN", "starting_structure": "a calculated one from the Materials Project"}, "values": {"energy_to_exchange_two_nearby_atoms_eV": -0.14}, "ground_state": {"method": "r²SCAN", "program": "dft", "energy_above_hull_meV_per_atom": 58, "magnetic_order": "antiferromagnetic"}, "notes_on_the_results": {"notes": ["The cheapest pair is Mn1–Ru (2.92 Å), whose exchange takes −0.14 eV. Since that is below zero, the crystal is lower with some atoms exchanged than in this order.", "The mean distance to the atoms that were nearest to each site goes from 2.55 to 2.53 Å with Ru on Mn1's site (4 Mn and 4 Si) and from 2.55 to 2.53 Å with Mn on Ru's site (4 Mn and 4 Si, which end at 2.41 to 2.66 Å).", "The exchanged atoms' moments: Mn +2.8 μB, against −2.9 on its own site. Each is counted in a sphere whose size follows the atom's shortest bond, so part of a change can come from that. It has a net moment of 4.27 μB.", "A learned potential (PET-OMat) gave DFT its first guesses, and found no other low minimum by pushing the atoms around this pair, leaving aside any in which it goes back. Also relaxed: Mn1–Ru (2.96 Å), 0.08 eV higher. Further pairs were relaxed only with that potential, which puts Mn2–Si (2.91 Å), Mn2–Si (2.97 Å), Mn2–Ru (2.51 Å) and 5 more higher, though it can misrank them.", "The remaining notes are on the crystal's structure and ground state.", "In its magnetic order, a distortion strains the crystal by up to 0.6% and shifts atoms by up to 0.05 Å, which is averaged out in the structure that is given."]}, "run_times": {"this_property": ["The learned potential PET-OMat, relaxations of a supercell with an antisite pair (56 atoms, 10 defect positions): 17 s on 16 vCPUs (AMD EPYC).", "r²SCAN relaxation in a fixed cell, 3 runs (56 atoms, 3×3×3 k-mesh, spin-polarised): from 72 s (5 steps) to 9.9 min (7 steps) on 16 vCPUs, summing to 13 min.", "r²SCAN single point, 9 runs (spin-polarised): from 31 s (8 atoms, 1,701 k-points) to 18 min (56 atoms, 243 k-points) on 16 vCPUs, summing to 47 min.", "r²SCAN single point (8 atoms, 189 k-points, spin-polarised): 14 s on 4 vCPUs (Intel Xeon).", "Together these used 16 vCPU-hours.", "Its runs, timed or not, include those on the perfect crystal."]}}